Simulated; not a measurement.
{"formula": "LiI", "space_group": "Fm-3m", "property": "the optical frequencies, with the atoms that move in each", "method": {"name": "lattice dynamics at Γ, starting from the crystal as relaxed in HSEsol", "program": "our DFT code", "run_in": "HSEsol", "as_run": ["Our DFT code calculated the vibrations at Γ by perturbation theory in HSEsol, for the relaxed crystal."], "in_general": "The harmonic frequencies at the zone centre of the primitive cell are calculated in the ground state's own method and magnetic order, for a metal or an insulator. They leave out the longitudinal shift, anharmonicity and the rest of the zone, so they can't show that a crystal is stable. Against 15 or more crystals' measurements, r²SCAN's and HSE06's highest frequency was typically 2 or 3% off, more if soft. Our DFT code gives the force constants, or VASP the forces on displaced atoms, from which our own scripts take them. The scripts impose the crystal's symmetry and the acoustic sum rule, and find the modes."}, "notes": ["Our DFT code calculated the vibrations at Γ by perturbation theory in HSEsol, for the relaxed crystal."], "values": {"lowest_optical_vibration_at_Γ_in_cm⁻¹": 143, "highest_vibration_at_Γ_without_the_longitudinal_shift_in_cm⁻¹": 143}, "structure": {"cell": {"a": 5.928}, "sites": [["Li", "4a", 0, 0, 0], ["I", "4b", 0.5, 0.5, 0.5]], "relaxed_in": "HSEsol", "starting_structure": "a measured one from the Crystallography Open Database"}, "notes_on_the_results": {"notes": ["Optical vibrations at Γ in cm⁻¹: 143 (×3). Its kinetic energy is 95% Li. In a polar crystal these are the transverse frequencies.", "Each element's frequency in cm⁻¹, if one of its atoms moved in every primitive cell, all in step, with the other atoms held, as a root mean square over sites and directions: Li 140 and I 33. The root mean square of all the frequencies at Γ, with the three acoustic ones as zero, is 101 cm⁻¹."]}, "run_times": {"this_calculation": ["Our DFT code, HSEsol DFPT Γ-point phonons with their ground state (2 atoms, 6×6×6 k-mesh): 58 s on 16 vCPUs (Intel Xeon)."]}}